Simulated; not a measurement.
{"formula": "RhZn2Al", "space_group": "I-4m2", "property": "optical response and colour of a metal", "method": {"name": "r²SCAN", "program": "dft", "known_error": "In our tests on 21 metals, its reflectance near 633 nm missed the measured one by 4 percentage points in the median, but by 19 to 28 in copper, TiN and AuAl₂, and in an earlier test by 38 in VN."}, "notes": ["The spectrum is that of independent particles, without local fields or spin–orbit coupling. The free electrons' damping isn't calculated, but taken as 0.1 eV. The transitions between bands are smeared by 0.1 eV, and their lifetimes, which would smooth peaks and dips, are left out.", "A reflectance is a flat surface's at normal incidence, and the colour is that of its mirror reflection in daylight. They and ε are means over polarisations. The film is free-standing and has that mean ε, and the sunlight is AM1.5G. The sphere is far smaller than the wavelength, and a value for a range is a mean over photon energy. The dip is the lowest clear local minimum from 390 to 750 nm, and its place is only rough.", "The lowest plasmon is taken as the first energy at which ε₁ rises through zero with an ε₂ under 2, or under 5 if that zero is sharp. The strongest peak of energy loss can lie far higher. Over 8 eV ε₁ often grazes zero, so the plasmon can be many eV wide, and another zero could have counted. Its energy hasn't been tested against measurement."], "values": {"unscreened_plasma_energy_of_free_electrons_eV": 5.22, "least_unscreened_plasma_energy_over_polarisations_eV": 4.47, "polarisation_of_plasmon_and_onset": "across c", "lowest_plasmon_eV": 16.06, "interband_onset_eV": null, "reflectance_percent": {"450 nm": 45, "550 nm": 42, "633 nm": 46, "650 nm": 47}, "permittivity_at_633_nm": {"ε1": 2.9, "ε2": 14}, "dip_in_reflectance": {"wavelength_nm": 550, "reflectance_percent": 42}, "interband_ε2": {"0.5 eV": 9.7, "0.75 eV": 14, "1 eV": 23, "1.25 eV": 23, "1.5 eV": 17, "2 eV": 13, "3 eV": 16, "5 eV": 12}, "colour_CIELAB": {"L*": 71, "a*": 3, "b*": -2, "C*": 4}, "sunlight_absorbed_by_an_opaque_piece_percent": 47, "daylight_through_a_10_nm_film_percent": 32, "width_of_hyperbolic_range_eV": 0.0, "absorption_of_a_small_sphere_in_water_um2_per_um3": {"400 to 700 nm": 13, "700 to 1350 nm": 6.4}, "mean_interband_ε2_from_800_to_2500_nm": 18}, "structure": {"cell": {"a": 3.733, "c": 7.83}, "sites": [["Rh", "2a", 0, 0, 0], ["Zn", "2b", 0, 0, 0.5], ["Zn", "2c", 0, 0.5, 0.25], ["Al", "2d", 0, 0.5, 0.75]], "relaxed_in": "r²SCAN", "starting_structure": "a calculated one from the Alexandria database"}, "ground_state": {"method": "r²SCAN", "program": "dft", "energy_above_hull_meV_per_atom": 86, "magnetic_order": "none"}, "notes_on_the_results": {"notes": ["The free electrons' plasma energy is 5.22 eV (5.6 across c and 4.5 along c). The plasmon is given for light polarised across c, where the crystal conducts best. That polarisation's ε₁ first rises through zero at 1.98 eV, but with an ε₂ of 11 that is too damped to count as a plasmon. The lowest zero that is sharp, or has little loss, is the plasmon at 16.06 eV.", "Up to 8 eV, the mean ε₂ of the transitions between bands has local peaks of 23 at 1.0 eV and 17 at 3.2 eV. For light polarised across c, the ε₂ of the transitions between bands is already over 1 at 0.3 eV, the lowest energy that is looked at, so no onset is given. A clear window, in which it stays under 1 just above the plasmon, is looked for only where the plasmon lies under 5 eV.", "At 633 nm, by axis, ε is −0.28 + 12i across c and 9.1 + 18i along c.", "The absorption of a small sphere of it in water has no strong, clear peak between 0.5 and 5 eV, but rises to 43 μm² per μm³ by 5 eV. The sphere's plasmon needs ε₁ near −3.5 and a small ε₂.", "From 0.76 eV to 1.97 eV, ε₁ is negative for one polarisation and positive for another, and that is the widest of several such stretches. But to count as hyperbolic it has to be larger in size than ε₂ in both, and no such range is 0.05 eV wide. Within that stretch it comes nearest at 1.44 eV, where ε is −8.8 + 20i across c and 10 + 18i along c."]}, "run_times": {"this_property": ["r²SCAN single point with independent-particle optics (4 atoms, 1,024 k-points, 46 bands, k·p interpolation between the k-points): 54 s on 4 vCPUs (Intel Xeon)."]}}